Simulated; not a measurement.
{"formula": "Ca2Ga", "space_group": "Pnma", "property": "relaxed structure and formation energy", "method": {"name": "r²SCAN", "program": "dft", "known_error": "On alloys and other crystals with few anions or none in our tests, it missed measured formation enthalpies by 0.05 eV per atom and volumes by 1.5% on average. Its competing phases and elements may have used any of our builds. Put on one zero, their energies agreed within 0.13 meV per atom in nine of ten, but about one magnetic run in fifty ended in another state."}, "notes": ["A learned potential took the relaxation's first steps, and DFT finished it. No distortion of lower symmetry was looked for, except any that an order of spins or orbitals brings, so the crystal may be unstable against one.", "The hull is built from a list of measured and predicted phases of these elements, in the same method. Most of those were relaxed by a learned potential and then loosely by DFT, which in a few left the potential's cell as it was.", "The states at the Fermi level are averaged over about 0.1 eV.", "A label such as Ca1 counts that element's sites, in the structure's order.", "The formation energy is relative to fcc Ca and α-Ga."], "values": {"formation_energy_eV_per_atom": -0.385, "energy_above_hull_meV_per_atom": 21, "cohesive_energy_eV_per_atom": 2.72, "band_gap_eV": 0.0, "states_at_fermi_level_per_eV_per_atom": 0.75, "unenhanced_sommerfeld_coefficient_mJ_per_K2_per_mol_of_atoms": 1.76, "density_g_per_cm3": 2.85, "volume_Å3_per_atom": 29.08, "magnetic_order": "none", "dimensions_of_bonding": 3, "is_polar": false, "nearest_neighbours_Å": {"Ca–Ga": 3.08}, "neighbours": {"Ca1": "5 Ga (1 at 3.20, 2 at 3.26 and 2 at 3.63 Å) and 8 Ca at 3.57 to 3.78 Å", "Ca2": "4 Ga (1 at 3.08, 1 at 3.10 and 2 at 3.17 Å) and 8 Ca at 3.57 to 3.76 Å", "Ga": "9 Ca at 3.08 to 3.63 Å"}, "lowest_mixture_of_other_formulas": [{"formula": "Ca28Ga11", "space_group": "Imm2", "share_of_atoms": 0.722, "formation_energy_eV_per_atom": -0.362, "structure_is_from": "the Materials Project"}, {"formula": "Ca8Ga7", "space_group": "P2_13", "share_of_atoms": 0.278, "formation_energy_eV_per_atom": -0.519, "structure_is_by_analogy": true}], "energy_above_that_mixture_meV_per_atom": 21}, "structure": {"cell": {"a": 7.174, "b": 5.118, "c": 9.506}, "sites": [["Ca", "4c", 0.0279, 0.25, 0.1878], ["Ca", "4c", 0.1623, 0.25, 0.5699], ["Ga", "4c", 0.2337, 0.25, 0.8894]], "relaxed_in": "r²SCAN", "before_relaxation": {"source": "a calculated one from the Alexandria database", "space_group": "Pnma", "cell": {"a": 7.206, "b": 5.108, "c": 9.587}, "sites": [["Ca", "4c", 0.0297, 0.25, 0.1893], ["Ca", "4c", 0.1617, 0.25, 0.5683], ["Ga", "4c", 0.2318, 0.25, 0.8874]]}}, "notes_on_the_results": {"notes": ["Another structure of this formula, one built by analogy with a form of Mg₂Ga, in space group P-62m, lies 26 meV per atom above the crystal.", "The relaxed crystal is itself among the listed phases, one built by analogy with a form of Ca₂In.", "No lower state came from starting with parallel or opposed spins."]}, "run_times": {"relaxation_and_ground_state": ["The learned potential PET-MAD, first guess at the structure, which DFT may not use (12 atoms): 10 s on 4 vCPUs (AMD EPYC).", "r²SCAN single point, 6 runs (12 atoms): from 10 s (96 k-points, light settings) to 58 s (96 k-points, spin-polarised, light settings) on 4 vCPUs (AMD EPYC), summing to 3.5 min.", "r²SCAN single point, 4 runs: from 10 s (12 atoms, 280 k-points) to 20 s (24 atoms, 48 k-points, spin-polarised, light settings) on 16 vCPUs (AMD EPYC), summing to 58 s.", "r²SCAN relaxation (12 atoms, 120 k-points, 4 steps): 13 s on 16 vCPUs (AMD EPYC).", "r²SCAN single point with band energies (12 atoms, 120 k-points, bands at 137 k-points): 10 s on 16 vCPUs (AMD EPYC).", "Together these used 36 vCPU-minutes."]}}